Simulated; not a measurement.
{"formula": "Y3BiSe6", "space_group": "P2_1/m", "property": "effective masses", "method": {"name": "r²SCAN+rVV10 without spin–orbit coupling or phonons, as the bare bands' conductivity masses, averaged over each edge's carriers at 300 K", "program": "The DFT code and BoltzTraP2 26.3.1", "known_error": "Without spin–orbit coupling, masses in compounds of Tl, Pb, Bi, Po or At can be far off, and in our tests on two lead chalcogenides were about four times the measured ones or more."}, "notes": ["A carrier's mass is the harmonic mean over directions.", "The distance to the next band is the least at one k-point, among the states within 0.1 eV of the edge.", "Spin–orbit coupling on its heavy atoms can change the masses markedly.", "Coordinates of k are in the reciprocal axes of the conventional cell.", "The remaining notes are on the crystal's structure and ground state.", "Without spin–orbit coupling, the gap in r²SCAN+rVV10 of a compound of Pb, Bi or Po can be far wider than the real one, as it is in PbTe and Bi₂Te₃.", "With spin–orbit coupling a gap in r²SCAN+rVV10 is usually too narrow, so it needn't be nearer the real one than the gap without."], "caution": "The crystal's structure or ground state is in some doubt; see the notes after the results.", "structure": {"cell": {"a": 11.653, "b": 4.136, "c": 11.834, "beta": 109.4}, "sites": [["Y", "2e", 0.0693, 0.25, 0.1656], ["Y", "2e", 0.3404, 0.25, 0.9199], ["Y", "2e", 0.8298, 0.25, 0.505], ["Bi", "2e", 0.478, 0.25, 0.3141], ["Se", "2e", 0.0141, 0.25, 0.3814], ["Se", "2e", 0.1053, 0.25, 0.9371], ["Se", "2e", 0.3841, 0.25, 0.5297], ["Se", "2e", 0.5808, 0.25, 0.9068], ["Se", "2e", 0.6983, 0.25, 0.2542], ["Se", "2e", 0.764, 0.25, 0.7217]], "relaxed_in": "r²SCAN+rVV10", "starting_structure": "a calculated one from the Alexandria database"}, "values": {"electron_mass_mₑ": 1.1, "electron_masses_by_direction_mₑ": {"along b": 0.45, "along c": 2.3, "normal to the bc plane": 21}, "electron_density_of_states_mass_mₑ": 2.2, "effective_density_of_conduction_states_at_300_K_per_cm3": 8.1e+19, "conduction_bottom_at": "near k = (0.33, 0, 0)", "distance_to_the_next_conduction_band_eV": 0.05, "hole_mass_mₑ": 1.2, "hole_masses_by_direction_mₑ": {"at 7° from c": 0.6, "along b": 1.4, "at 7° from the normal to the bc plane": 5.0}, "hole_density_of_states_mass_mₑ": 1.7, "effective_density_of_valence_states_at_300_K_per_cm3": 5.7e+19, "valence_top_at": "near k = (0.33, 0, 0)", "distance_to_the_next_valence_band_eV": 0.07}, "ground_state": {"method": "r²SCAN+rVV10", "program": "dft", "energy_above_hull_meV_per_atom": 29, "magnetic_order": "none"}, "notes_on_the_results": {"notes": ["The remaining notes are on the crystal's structure and ground state.", "The ground state's band edges weren't searched for again with spin–orbit coupling, so its gap with that may be too wide."]}, "run_times": {"this_property": ["r²SCAN+rVV10 single point with band energies, 6 runs (20 atoms, 18 k-points): from 14 s (bands at 30 k-points) to 1.7 min (bands at 320 k-points) on 16 vCPUs, summing to 5.9 min.", "r²SCAN+rVV10 single point with band energies (20 atoms, 18 k-points, bands at 1 k-point): 14 s on 4 vCPUs (AMD EPYC).", "BoltzTraP2, band interpolation and Boltzmann transport (20 atoms, 9 bands, 504 irreducible k-points): 12 s on 4 vCPUs (AMD EPYC).", "Together these used 96 vCPU-minutes."]}}